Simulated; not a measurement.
{"formula": "K2GaI3", "space_group": "Immm", "property": "spin–orbit splittings at the band edges", "method": {"name": "r²SCAN with spin–orbit coupling", "program": "dft", "known_error": "In our tests on 11 semiconductors with no atom heavier than tellurium, r²SCAN's split-off energies were typically 5% under the measured ones (in Carrier and Wei, arXiv:cond-mat/0403409), while its gaps are usually too narrow, and its spin splittings have had only one test against measurement (Sakano et al., arXiv:1205.3005)."}, "notes": ["The bands, and so the gap, were made self-consistent with spin–orbit coupling, with no atom moved.", "The crystal has an inversion, which with time reversal keeps every level twofold, so no band's spins are split.", "Coordinates of k are in the reciprocal axes of the conventional cell.", "The remaining notes are on the crystal's structure and ground state.", "The gap of a halide in r²SCAN+rVV10 is typically 25 to 35% too narrow, by our tests."], "structure": {"cell": {"a": 4.84, "b": 6.85, "c": 14.573}, "sites": [["K", "4i", 0, 0, 0.3314], ["Ga", "2a", 0, 0, 0], ["I", "2d", 0.5, 0, 0.5], ["I", "4j", 0.5, 0, 0.1572]], "relaxed_in": "r²SCAN+rVV10", "starting_structure": "a calculated one from the Alexandria database"}, "values": {"r²SCAN_gap_without_the_coupling_eV": 3.07, "r²SCAN_gap_with_the_coupling_eV": 3.01, "valence_top_at": "near k = (0.22, 0.5, 0.5)", "conduction_bottom_at": "zone-boundary point k = (0.5, 0.5, 0)", "valence_spin_splitting_meV": 0, "valence_spin_splitting_coefficient_α_eV_Å": 0, "conduction_spin_splitting_meV": 0, "conduction_spin_splitting_coefficient_α_eV_Å": 0}, "ground_state": {"method": "r²SCAN+rVV10", "program": "dft", "energy_above_hull_meV_per_atom": 76, "magnetic_order": "none"}, "notes_on_the_results": {"notes": ["Without the coupling, neither edge is a threefold level that lies clear of the other bands, so no split-off energy is given."]}, "run_times": {"this_property": ["r²SCAN single point, 2 runs (6 atoms): 4 s (48 k-points) and 5 s (160 k-points) on 4 vCPUs (AMD EPYC).", "r²SCAN single point with band energies, 2 runs (6 atoms, 48 k-points): 6 s (bands at 64 k-points) and 9 s (bands at 41 k-points) on 4 vCPUs.", "r²SCAN+SOC single point with band energies (6 atoms, 48 k-points, with a search for the band edges over many further k-points): 10 s on 16 vCPUs (Intel Xeon).", "Together these used 4.3 vCPU-minutes."]}}